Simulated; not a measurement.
{"formula": "GaTa4Se8", "space_group": "F-43m", "property": "pair of antisites", "of": {"defect": "Ga and Ta on each other's sites", "charge": 0}, "method": {"name": "r²SCAN supercell, relaxed in a fixed cell", "program": "dft", "known_error": "It wasn't checked against measurement; in our tests larger cells changed it by up to 0.52 eV, and may change it by more where the two atoms aren't neighbours or leave their sites."}, "notes": ["The values leave out spin–orbit coupling."], "values": {"energy_to_exchange_two_nearby_atoms_eV": null}, "structure": {"cell": {"a": 10.442}, "sites": [["Ga", "4a", 0, 0, 0], ["Ta", "16e", 0.3979, 0.3979, 0.3979], ["Se", "16e", 0.1348, 0.1348, 0.1348], ["Se", "16e", 0.6352, 0.6352, 0.6352]], "relaxed_in": "r²SCAN", "starting_structure": "a measured one from the Crystallography Open Database"}, "ground_state": {"method": "r²SCAN", "program": "dft", "energy_above_hull_meV_per_atom": 2, "magnetic_order": "none"}, "notes_on_the_results": {"notes": ["Its energy isn't settled. The crystal itself has a lower form, into which the defect lets it relax. With both atoms back on their own sites, the supercell of 52 atoms relaxes to 6 meV per atom under the crystal, or 0.29 eV in all. There Se has moved furthest, by 0.17 Å, and to within 0.1 Å the space group is R3m. In a metal, so small a gain may come from the sampling of k-points. In a supercell of 52 atoms that repeats every 10.4 Å, the calculation gave 2.92 eV for the exchange of Ga–Ta (4.42 Å). The swap is set against the supercell relaxed without it, which lies 0.29 eV under the undistorted crystal. The cell's net moment changed by 0.17 μB. A lone swap's energy in this crystal may be very different, so nothing here counts as a value. A learned potential (PET-OMat) gave DFT its first guess.", "The remaining notes are on the crystal's structure and ground state.", "The ground state's Fermi level lies about 0.3 eV above a gap of about 0.4 eV, with 1 electron between them for every 13 atoms."]}, "run_times": {"this_property": ["The learned potential PET-OMat, relaxations of a supercell with an antisite pair (52 atoms, 1 defect position): 27 s on 16 vCPUs (Intel Xeon).", "r²SCAN relaxation in a fixed cell, 3 runs (52 atoms, 3×3×3 k-mesh): from 2.7 min (7 steps) to 7.0 min (spin-polarised, 10 steps) on 16 vCPUs (Intel Xeon), summing to 13 min.", "r²SCAN single point, 3 runs (52 atoms): from 2.6 min (3×3×3 k-mesh, spin-polarised) to 10 min (128 k-points, spin-polarised) on 16 vCPUs (Intel Xeon), summing to 16 min.", "r²SCAN single point, 2 runs (13 atoms): 11 s (108 k-points) and 26 s (8×8×8 k-mesh) on 4 vCPUs (Intel Xeon).", "Together these used 7.8 vCPU-hours.", "Its runs, timed or not, include those on the perfect crystal."]}}